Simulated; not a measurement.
{"formula": "BaCuSi2O6", "space_group": "I4/mmm", "property": "band gap and magnetic moments under pressure", "method": {"name": "r²SCAN, from cells of slightly less and more volume with the shape and atoms relaxed, at 0 K", "program": "dft", "known_error": "In our tests of r²SCAN on nine mostly stiff crystals without moments, the gap's dE/d ln V was on average 1.0 eV from the measured one and its dE/dP 7 meV per GPa, though a soft crystal's error per GPa can be many times that, and those tests say nothing of a magnet's slopes."}, "notes": ["The remaining notes are on the crystal's structure and ground state.", "r²SCAN can choose the wrong magnetic order, or give one to a crystal that really has none."], "caution": "Some of these results are doubtful; see the notes after them.", "structure": {"cell": {"a": 7.117, "c": 10.972}, "sites": [["Ba", "4d", 0, 0.5, 0.25], ["Cu", "4e", 0, 0, 0.3762], ["Si", "8h", 0.2264, 0.2264, 0], ["O", "8i", 0.265, 0, 0], ["O", "16m", 0.1916, 0.1916, 0.3743]], "relaxed_in": "r²SCAN", "starting_structure": "a calculated one from the Materials Project"}, "values": {"gap_slope_with_pressure_meV_per_GPa": 6.4, "gap_slope_with_log_volume_eV": -0.48, "least_direct_gap_slope_with_log_volume_eV": -0.56, "log_moment_slope_with_log_volume": 0.03, "hydrostatic_bulk_modulus_GPa": 74.4}, "ground_state": {"method": "r²SCAN", "program": "dft", "energy_above_hull_meV_per_atom": 7, "band_gap_eV": 1.95, "magnetic_order": "antiferromagnetic"}, "notes_on_the_results": {"notes": ["With 2% less and more volume (steps of 0.02 in ln V), and the shape and atoms relaxed, in the same magnetic order, the pressure changes by +1.56 and −1.41 GPa, which is a bulk modulus of 74.4 GPa. Each 1% of volume changes a by 0.16% and c by 0.69%.", "The r²SCAN gap changes by +9 meV when squeezed and by −10 meV when stretched, so dE/d ln V is −0.48 eV and dE/dP is 6.4 meV per GPa.", "The least direct gap changes by +11 meV when squeezed and by −12 meV when stretched, so its dE/d ln V is −0.56 eV and its dE/dP is 7.5 meV per GPa.", "The integral of the spin density's size, which is 0.11 μB per atom, changes by −0.06% when squeezed and by +0.06% when stretched, so d ln m/d ln V is 0.03.", "A slope of under 1 eV in the volume is within the method's error, so even its sign is unsure.", "The remaining notes are on the crystal's structure and ground state.", "The crystal lies 7 meV per atom above another structure of this formula, a measured one (COD 2102629) in space group I4_1/acd.", "Without a U, the gap in r²SCAN of a compound with moments on an open d shell can be several times too narrow."]}, "run_times": {"this_property": ["r²SCAN relaxation in a fixed cell, 5 runs (20 atoms, 144 k-points, spin-polarised): from 17 s (2 steps) to 30 s (4 steps) on 16 vCPUs (AMD EPYC), summing to 1.9 min.", "r²SCAN single point with band energies, 3 runs (20 atoms, 144 k-points, bands at 34 k-points, spin-polarised): 24 to 25 s each on 16 vCPUs (AMD EPYC), summing to 73 s.", "Together these used 51 vCPU-minutes."]}}